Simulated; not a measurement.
{"formula": "La2Pd4AuSn3", "space_group": "P-4m2", "property": "electric field gradients and quadrupole couplings", "method": {"name": "r²SCAN", "program": "our DFT code", "known_error": "These runs use's own PAW data, which differ from the ground state's."}, "notes": ["The gradients are for atoms at rest. Vzz is the tensor's principal value of largest size. A coupling is the size of eQVzz/h, for the isotope's tabulated quadrupole moment Q (Stone, IAEA, INDC(NDS)-0833, 2021). A site's number counts its element's sites in the structure's order.", "Spin–orbit coupling is left out, which can move the gradients at and beside Au and Sn. In our tests it moved some heavy elements' by next to nothing, and Bi's in Bi₂Se₃ by over half."], "caution": "Some of these results are doubtful; see the notes after them.", "values": {"sites": {"La": {"Vzz_1e21_V_per_m2": -3.02, "asymmetry": 0.33, "isotope": "139La", "quadrupole_coupling_size_MHz": 15.1, "highest_NQR_line_MHz": 3.19}, "Pd1": {"Vzz_1e21_V_per_m2": 1.57, "asymmetry": 0.0, "isotope": "105Pd", "quadrupole_coupling_size_MHz": 25.1, "highest_NQR_line_MHz": 7.52}, "Pd2": {"Vzz_1e21_V_per_m2": 1.6, "asymmetry": 0.0, "isotope": "105Pd", "quadrupole_coupling_size_MHz": 25.6, "highest_NQR_line_MHz": 7.68}, "Pd3": {"Vzz_1e21_V_per_m2": 3.44, "asymmetry": 0.15, "isotope": "105Pd", "quadrupole_coupling_size_MHz": 54.8, "highest_NQR_line_MHz": 16.4}, "Au": {"Vzz_1e21_V_per_m2": 16.0, "asymmetry": 0.0, "Vzz_axis": "along c", "isotope": "197Au", "quadrupole_coupling_size_MHz": 211, "highest_NQR_line_MHz": 106}, "Sn1": {"Vzz_1e21_V_per_m2": -10.4, "asymmetry": 0.0}, "Sn2": {"Vzz_1e21_V_per_m2": 1.15, "asymmetry": 0.94}}}, "structure": {"cell": {"a": 4.562, "c": 10.754}, "sites": [["La", "2g", 0, 0.5, 0.2571], ["Pd", "1a", 0, 0, 0], ["Pd", "1b", 0.5, 0.5, 0], ["Pd", "2g", 0, 0.5, 0.6345], ["Au", "1c", 0.5, 0.5, 0.5], ["Sn", "1d", 0, 0, 0.5], ["Sn", "2g", 0, 0.5, 0.8745]], "relaxed_in": "r²SCAN", "starting_structure": "a calculated one from the Alexandria database"}, "ground_state": {"method": "r²SCAN", "program": "our DFT code", "energy_above_hull_meV_per_atom": 35, "magnetic_order": "none"}, "notes_on_the_results": {"notes": ["By Löwdin's projections in our DFT code, Au's d orbitals hold 9.69 electrons, and dxy + dx²−y² − (dxz + dyz)/2 − dz² is 0.00, with z along the axis of Vzz. These counts move charge from anions to cations, so they compare only between sites with like neighbours, and to about 0.03 electron. A positive imbalance makes Vzz more positive, but uneven p orbitals, which aren't counted, often outweigh it.", "The gradient at Pd1, Pd2 and Pd3 is what is left of large parts that cancel. In our repeats of gradients over 0.3 × 10²¹ V/m² that passed our other checks, our DFT code's and VASP's sizes differed by over a quarter at 3 of 36 sites of Pd.", "The gradient at Au is less sure than the known error says. Those of linear gold(I) were 11 to 38% too small, and those of square-planar gold(III) up to 1.9 mm/s off, most of all where the measured one is near zero.", "At La, Pd1, Pd2, Pd3, Sn1 and Sn2, a coarser mesh of k-points may change the gradient by up to a quarter, or by 0.04 × 10²¹ V/m² where it is small.", "Where the asymmetry is near 1, Vzz's sign and axis say little."]}, "run_times": {"this_property": ["Our DFT code, r²SCAN single point with electric field gradients (10 atoms, 1,690 k-points): 4.6 min on 4 vCPUs (Intel Xeon).", "Our DFT code, r²SCAN single point with electric field gradients on a coarser k-mesh as a check (10 atoms, 784 k-points): 49 s on 4 vCPUs (Intel Xeon).", "Our DFT code, r²SCAN single point (10 atoms, 384 k-points): 49 s on 4 vCPUs (AMD EPYC).", "Together these used 25 vCPU-minutes."]}}